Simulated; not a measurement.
{"series": "Guests making the same hops into vacancies of amorphous Ru₄₆W₂₈N₂₆, in which only the guest changes", "guest": "Cu", "host": "amorphous Ru₄₆W₂₈N₂₆", "what": "One Cu atom on a site of Ru or W, hopping into a vacancy of that site's element beside it. A real glass needn't diffuse by vacancies, which can close up, above all when it's warm.", "method": "Plane-wave PAW DFT in our DFT code, in neutral cells at the host's own lattice, with a Gaussian smearing of 0.1 eV and no vibrational terms. r²SCAN relaxed the atoms to about 0.025 eV/Å, and ran climbing-image elastic bands to 0.06, at the one k-point (¼, ¼, ¼) and without the program's default test that a top has only one unstable direction. Its energies are single points with a search for lower electronic states, on a shifted 2×2×2 mesh, with a smooth cutoff centred on 510 eV, and are extrapolated to no smearing. PBEsol and RPBE have the same structures, scaled to the host's volume in that functional, with no relaxation or search of their own, so a very low barrier can come out negative. They start from r²SCAN's state, or for a foreign guest from V to Ni afresh, with a moment on it.", "search": "The learned potential PET-MAD-S 1.6 tried 24 random vacancies, each with up to three of its nearest like atoms. 22 stayed open at both ends of a hop with a barrier, and each took its easiest such hop. r²SCAN ran 12 of them for the host's own atom, and these are among those that it confirmed. So they aren't a fair sample of all its sites, and probably favour that atom over a guest. A guest starts from that atom's band. The potential also relaxed three bowed paths for it, and r²SCAN ran the lowest that went another way, if that was about as low. Other neighbours' hops, and the vacancy's way back round the guest, weren't tried.", "definitions": "The substitution energy is that of exchanging a host atom for the guest, with both elements as reservoirs. It and the binding count from any lower state to which the host relaxed once its atom was put back (host_settled_by_eV). A vacancy's formation energy is against its own element too. The binding is positive where the guest makes the vacancy cheaper to form. The barrier is the path's top over its start. The activation over the host's own atom is the guest's barrier, less that atom's on the same hop and less the binding. An element's reference is its crystal, relaxed in each functional: face-centred cubic Cu; hexagonal close-packed Ru; body-centred cubic W. A rate is (kT/h) exp(−barrier/kT), with that prefactor assumed, for a guest that is already at the start. It ignores the hop back, and so is no rate of diffusion. Neighbours lie within 0.45 Å of the sum of the two covalent radii. Charges and volumes are Bader's, and are null where the program warned of unstable basins at or beside the guest, and for Be, whose charges proved erratic. Moments are Hirshfeld's, and in a host that is otherwise no magnet a small one on the cell alone may be an artefact. atoms_near lists those within 3.6 Å of the guest, by their x, y and z from it in Å. band is at the one k-point, and gives each image's distance of the guest from its start in Å, and its energy in eV. Of the other bands, an unfinished one was usually stopped as too high, so its top is no saddle, and one to no well ends under 0.05 eV below its top. band's_warnings are the program's own codes. estimated_change_at_a_relaxed_volume_eV comes from the pressures and the bulk modulus, and isn't included in any value.", "lab_check": "This sort of host hasn't been checked. In metallic glasses, changes between guests in the main method's mean activation over the host's own atom missed those in measured activation energies of diffusion by 105% of their size.", "known_errors": "Sites differ, and one guest's barriers in one host scatter by a median 60% of their mean. A missed path leaves a barrier too high. Twice as many bowed paths from another seed moved 48 barriers by a mean of 0.000 eV (0.0% of their mean size). Going from the one k-point to the mesh moved 1309 barriers of voids and vacancies by a mean of 0.05 eV (5% of their mean size), and a 3×3×3 mesh then moved 16 voids' barriers by a mean of 0.02 eV (1% of their mean size). VASP's r²SCAN, on the same structures, differed from 23 barriers by a mean of 0.005 eV (0.5% of their mean size). The test of a top's order left 13 voids' barriers unchanged, 12 of them in metallic glasses. Three more, in trial cells of nitrides, gave no comparison, as the repeat found a lower start. No larger cell was tried.", "the_host": {"cells": "3 periodic cells with no surface, chosen from four or five for a low energy and no strong Bragg peak, though so small a cell can be partly ordered or demixed. Learned potentials quenched them from the melt (NEP89, under 1 GPa, at about 9 and 30 K/ps; PET-MAD-S 1.6 at about 200 K/ps), with springs to keep hot anions from pairing. The learned PET-MAD-S 1.6 annealed each briefly and kept whichever of 400 or more local disturbances, swaps of unlike atoms among them, lowered it, and r²SCAN relaxed it to about zero stress. Such a glass can still settle further, and a deposited film can be more porous, less pure or crystalline.", "atoms_in_a_cell": {"N": 28, "Ru": 50, "W": 30}, "in_r²SCAN_without_spin": {"density_g_cm3": 13.04, "one_cell's_rough_bulk_modulus_GPa": 260, "states_at_the_Fermi_level_per_eV_and_atom": 0.58, "mean_Bader_charges_e": {"N": -1.32, "Ru": -0.07, "W": 1.34}}}, "over_the_hops": {"on_Ru_sites": {"substitution_energy_eV": {"count": 2, "mean": {"PBEsol": 0.51, "RPBE": 0.45}, "r²SCAN's_range": [0.52], "r²SCAN's_standard_error": 0.06, "methods'_agreement_beyond_0.05_eV": {"on_each_member's_sign": {"agree": 2, "disagree": 0}, "on_each_pair's_order": {"agree": 1, "disagree": 0}}}, "binding_to_the_vacancy_eV": {"count": 2, "mean": {"PBEsol": 0.25, "RPBE": 0.22}, "r²SCAN's_range": [0.21], "r²SCAN's_standard_error": 0.0, "methods'_agreement_beyond_0.05_eV": {"on_each_member's_sign": {"agree": 2, "disagree": 0}, "on_each_pair's_order": {"agree": 0, "disagree": 0, "too_close_to_tell": 1}}}, "barrier_eV": {"count": 1, "mean": {"r²SCAN": 0.28, "PBEsol": 0.27, "RPBE": 0.17}, "methods'_agreement_beyond_0.05_eV": {"on_each_member's_sign": {"agree": 1, "disagree": 0}}}, "activation_over_the_host's_own_atom_eV": {"count": 1, "mean": {"PBEsol": -0.56, "RPBE": -0.52}, "methods'_agreement_beyond_0.05_eV": {"on_each_member's_sign": {"agree": 1, "disagree": 0}}}}, "on_W_sites": {"substitution_energy_eV": {"count": 2, "mean": {"r²SCAN": 1.35, "PBEsol": 1.52, "RPBE": 1.3}, "r²SCAN's_range": [1.26, 1.44], "r²SCAN's_standard_error": 0.09, "methods'_agreement_beyond_0.05_eV": {"on_each_member's_sign": {"agree": 2, "disagree": 0}, "on_each_pair's_order": {"agree": 1, "disagree": 0}}}, "binding_to_the_vacancy_eV": {"count": 2, "mean": {"r²SCAN": -0.23, "RPBE": -0.18}, "r²SCAN's_range": [-0.86], "r²SCAN's_standard_error": 0.64, "methods'_agreement_beyond_0.05_eV": {"on_each_member's_sign": {"agree": 2, "disagree": 0}, "on_each_pair's_order": {"agree": 1, "disagree": 0}}}, "barrier_eV": {"count": 2, "mean": {"r²SCAN": 0.5, "RPBE": 0.61}, "r²SCAN's_range": [0.22, 0.79], "r²SCAN's_standard_error": 0.29, "methods'_agreement_beyond_0.05_eV": {"on_each_member's_sign": {"agree": 2, "disagree": 0}, "on_each_pair's_order": {"agree": 1, "disagree": 0}}}, "activation_over_the_host's_own_atom_eV": {"count": 2, "mean": {"r²SCAN": -0.57, "PBEsol": -0.55, "RPBE": -0.52}, "r²SCAN's_range": [-0.78, -0.36], "r²SCAN's_standard_error": 0.21, "methods'_agreement_beyond_0.05_eV": {"on_each_member's_sign": {"agree": 2, "disagree": 0}, "on_each_pair's_order": {"agree": 1, "disagree": 0}}}}}, "hops": [{"hop": 1, "cell": 1, "between_sites_of": "W", "doubts": ["Some of these results are doubtful; see the notes after them."], "barrier_eV": {"r²SCAN": 0.79, "PBEsol": 0.75, "RPBE": 0.85}, "end_over_start_eV": {"r²SCAN": 0.79, "PBEsol": 0.75, "RPBE": 0.85}, "substitution_energy_eV": {"r²SCAN": 1.26, "PBEsol": 1.37, "RPBE": 1.22}, "binding_to_the_vacancy_eV": {"PBEsol": 0.49, "RPBE": 0.4}, "activation_over_the_host's_own_atom_eV": {"r²SCAN": -0.78, "PBEsol": -0.76, "RPBE": -0.77}, "barrier_of_the_host's_own_atom_eV": {"r²SCAN": 1.16, "PBEsol": 1.02, "RPBE": 1.23}, "vacancy's_formation_energy_with_no_guest_eV": {"PBEsol": 1.94, "RPBE": 1.07}, "log10_of_the_hop's_rate_per_s": {"100 °C": {"r²SCAN": 2.2, "PBEsol": 2.8, "RPBE": 1.4, "spread": 1.4}, "400 °C": {"r²SCAN": 7.2, "PBEsol": 7.5, "RPBE": 6.8, "spread": 0.7}}, "in_r²SCAN": {"with_no_vacancy": {"distance_from_the_site_Å": 0.3, "neighbours": {"N": {"count": 1, "shortest_Å": 1.97, "mean_Å": 1.97}, "Ru": {"count": 7, "shortest_Å": 2.6, "mean_Å": 2.78}, "W": {"count": 3, "shortest_Å": 2.61, "mean_Å": 2.82}}, "charge_e": 0.27, "volume_Å³": 11.5, "moment_μB": 0.0}, "at_the_start": {"neighbours": {"N": {"count": 2, "shortest_Å": 1.95, "mean_Å": 1.95}, "Ru": {"count": 6, "shortest_Å": 2.49, "mean_Å": 2.86}, "W": {"count": 3, "shortest_Å": 2.64, "mean_Å": 2.97}}, "volume_Å³": 11.7, "moment_μB": 0.0}, "at_the_top": {"neighbours": {"N": {"count": 2, "shortest_Å": 1.84, "mean_Å": 1.89}, "Ru": {"count": 2, "shortest_Å": 2.82, "mean_Å": 2.91}, "W": {"count": 3, "shortest_Å": 2.64, "mean_Å": 2.87}}, "charge_e": 0.59, "volume_Å³": 13.1, "moment_μB": 0.0, "atoms_near": "N 0.37 -1.28 1.27; N 0.66 1.08 -1.46; N -0.72 1.71 1.81; W -0.15 2.63 0.20; N -0.50 -2.48 -1.21; Ru -2.48 1.20 -0.58; W -2.12 -1.47 -1.23; N -1.31 -0.25 -2.70; Ru -0.43 -2.88 0.76; W 2.34 1.79 -1.04; N 1.81 2.86 0.42; N 1.76 -1.08 -2.73; N -1.45 2.89 -1.21; W 0.44 0.33 -3.42; N 3.42 0.13 -0.85"}, "moving_most_across_the_top": "N, 2.6 Å from the guest", "at_the_end": {"neighbours": {"N": {"count": 2, "shortest_Å": 1.84, "mean_Å": 1.89}, "Ru": {"count": 2, "shortest_Å": 2.82, "mean_Å": 2.91}, "W": {"count": 3, "shortest_Å": 2.64, "mean_Å": 2.87}}, "charge_e": 0.59, "volume_Å³": 13.1, "moment_μB": 0.0}, "jump_Å": 1.85, "neighbours_left_behind": 6, "other_atoms_that_moved_over_1_Å": [], "band": [[0.0, 0.0], [0.3, 0.04], [0.6, 0.15], [1.0, 0.32], [1.3, 0.45], [1.5], [1.6, 0.53], [1.6, 0.61], [1.7, 0.78], [1.9, 0.81]], "band's_warnings": ["barrier_unreliable"], "moved_with_spin": false, "rise_in_the_cell's_pressure_from_start_to_top_GPa": 0.28, "estimated_change_at_a_relaxed_volume_eV": {"barrier": 0.01}}, "notes_on_the_results": {"doubts": ["The end lies under 0.05 eV below the top, on the band or in the single points, so the guest may fall straight back."]}}, {"hop": 2, "cell": 1, "between_sites_of": "W", "barrier_eV": {"r²SCAN": 0.22, "PBEsol": 0.32, "RPBE": 0.37}, "end_over_start_eV": {"r²SCAN": -0.34, "PBEsol": -0.29, "RPBE": -0.07}, "substitution_energy_eV": {"r²SCAN": 1.44, "PBEsol": 1.67, "RPBE": 1.37}, "binding_to_the_vacancy_eV": {"r²SCAN": -0.86, "PBEsol": -0.89, "RPBE": -0.76}, "activation_over_the_host's_own_atom_eV": {"r²SCAN": -0.36, "PBEsol": -0.35, "RPBE": -0.26}, "barrier_of_the_host's_own_atom_eV": {"r²SCAN": 1.44, "RPBE": 1.39}, "log10_of_the_hop's_rate_per_s": {"100 °C": {"r²SCAN": 10.0, "PBEsol": 8.6, "RPBE": 7.9, "spread": 2.1}, "400 °C": {"r²SCAN": 11.5, "PBEsol": 10.7, "RPBE": 10.4, "spread": 1.1}}, "in_r²SCAN": {"with_no_vacancy": {"distance_from_the_site_Å": 0.3, "neighbours": {"N": {"count": 2, "shortest_Å": 2.07, "mean_Å": 2.18}, "Ru": {"count": 8, "shortest_Å": 2.55, "mean_Å": 2.84}, "W": {"count": 4, "shortest_Å": 2.77, "mean_Å": 3.0}}, "charge_e": 0.38, "volume_Å³": 10.6, "moment_μB": 0.0}, "at_the_start": {"neighbours": {"N": {"count": 2, "shortest_Å": 1.95, "mean_Å": 2.02}, "Ru": {"count": 7, "shortest_Å": 2.7, "mean_Å": 2.85}, "W": {"count": 3, "shortest_Å": 2.89, "mean_Å": 3.04}}, "charge_e": 0.51, "volume_Å³": 10.8, "moment_μB": 0.0, "atoms_near": "N 1.33 -1.26 -0.68; N -1.00 0.24 -1.82; Ru 0.04 2.70 -0.21; N 1.63 1.87 -1.18; Ru -1.13 0.38 2.47; Ru 2.27 1.47 0.57; Ru -1.64 -1.81 1.32; Ru -2.22 -1.27 -1.12; W 2.34 -1.47 0.84; W -2.07 1.74 -1.14; Ru 1.46 0.00 2.71; Ru 0.36 -3.03 -0.37; W 0.56 2.31 2.27; Ru -3.18 0.29 0.79; N -0.89 -2.58 -1.90"}, "at_the_top": {"neighbours": {"N": {"count": 3, "shortest_Å": 1.85, "mean_Å": 1.89}, "Ru": {"count": 3, "shortest_Å": 2.61, "mean_Å": 2.8}, "W": {"count": 2, "shortest_Å": 2.98, "mean_Å": 3.01}}, "charge_e": 0.78, "volume_Å³": 11.3, "moment_μB": 0.0}, "moving_most_across_the_top": "the guest", "at_the_end": {"neighbours": {"N": {"count": 4, "shortest_Å": 1.95, "mean_Å": 2.02}, "Ru": {"count": 3, "shortest_Å": 2.72, "mean_Å": 2.89}, "W": {"count": 1, "shortest_Å": 2.9, "mean_Å": 2.9}}, "charge_e": 0.85, "volume_Å³": 9.9, "moment_μB": 0.0}, "jump_Å": 2.42, "neighbours_left_behind": 10, "other_atoms_that_moved_over_1_Å": [], "band": [[0.0, 0.0], [0.2, 0.05], [0.5, 0.11], [0.9, 0.17], [1.1, 0.18], [1.3, 0.17], [1.6, 0.11], [1.8, 0.01], [2.1, -0.16], [2.3, -0.33], [2.4, -0.38]], "moved_with_spin": false, "rise_in_the_cell's_pressure_from_start_to_top_GPa": 0.47, "estimated_change_at_a_relaxed_volume_eV": {"barrier": 0.01}}}, {"hop": 3, "cell": 2, "between_sites_of": "Ru", "no_barrier": "From both sites the guest relaxed to within 1 Å of one place, so it makes no hop between them.", "substitution_energy_eV": {"r²SCAN": 0.52, "PBEsol": 0.62, "RPBE": 0.56}, "binding_to_the_vacancy_eV": {"r²SCAN": 0.21, "PBEsol": 0.31, "RPBE": 0.21}, "barrier_of_the_host's_own_atom_eV": {"r²SCAN": 1.18, "PBEsol": 1.12, "RPBE": 1.26}, "vacancy's_formation_energy_with_no_guest_eV": {"r²SCAN": 0.17, "PBEsol": 0.48, "RPBE": 0.08}, "in_r²SCAN": {"with_no_vacancy": {"distance_from_the_site_Å": 0.0, "neighbours": {"N": {"count": 1, "shortest_Å": 2.01, "mean_Å": 2.01}, "Ru": {"count": 7, "shortest_Å": 2.53}, "W": {"count": 3, "shortest_Å": 2.63, "mean_Å": 2.72}}, "charge_e": 0.08, "volume_Å³": 10.9, "moment_μB": 0.0}, "at_the_start": {"neighbours": {"N": {"count": 1, "shortest_Å": 1.96, "mean_Å": 1.96}, "Ru": {"count": 6, "shortest_Å": 2.56, "mean_Å": 2.74}, "W": {"count": 3, "shortest_Å": 2.65, "mean_Å": 2.81}}, "charge_e": 0.18, "volume_Å³": 12.2, "moment_μB": 0.0}}}, {"hop": 4, "cell": 3, "between_sites_of": "Ru", "barrier_eV": {"r²SCAN": 0.28, "PBEsol": 0.27, "RPBE": 0.17}, "end_over_start_eV": {"r²SCAN": -0.71, "PBEsol": -0.62, "RPBE": -0.73}, "substitution_energy_eV": {"PBEsol": 0.39, "RPBE": 0.34}, "binding_to_the_vacancy_eV": {"RPBE": 0.23}, "activation_over_the_host's_own_atom_eV": {"PBEsol": -0.56, "RPBE": -0.52}, "barrier_of_the_host's_own_atom_eV": {"r²SCAN": 0.61, "PBEsol": 0.64}, "log10_of_the_hop's_rate_per_s": {"100 °C": {"r²SCAN": 9.1, "PBEsol": 9.2, "RPBE": 10.6, "spread": 1.5}, "400 °C": {"r²SCAN": 11.1, "PBEsol": 11.1, "RPBE": 11.9, "spread": 0.8}}, "in_r²SCAN": {"with_no_vacancy": {"distance_from_the_site_Å": 0.1, "neighbours": {"N": {"count": 1, "shortest_Å": 2.03, "mean_Å": 2.03}, "Ru": {"count": 5, "shortest_Å": 2.55, "mean_Å": 2.65}, "W": {"count": 4, "shortest_Å": 2.76, "mean_Å": 2.85}}, "charge_e": 0.18, "volume_Å³": 11.2, "moment_μB": 0.0}, "at_the_start": {"neighbours": {"N": {"count": 2, "shortest_Å": 2.12, "mean_Å": 2.27}, "Ru": {"count": 4, "shortest_Å": 2.56, "mean_Å": 2.66}, "W": {"count": 4, "shortest_Å": 2.78, "mean_Å": 2.82}}, "charge_e": 0.18, "volume_Å³": 12.3, "moment_μB": 0.0}, "at_the_top": {"neighbours": {"N": {"count": 1, "shortest_Å": 2.39, "mean_Å": 2.39}, "Ru": {"count": 4, "shortest_Å": 2.48, "mean_Å": 2.77}, "W": {"count": 4, "shortest_Å": 2.58, "mean_Å": 2.83}}, "charge_e": 0.13, "volume_Å³": 13.0, "moment_μB": 0.0}, "moving_most_across_the_top": "the guest", "at_the_end": {"neighbours": {"Ru": {"count": 6, "shortest_Å": 2.55, "mean_Å": 2.67}, "W": {"count": 5, "shortest_Å": 2.75, "mean_Å": 2.89}}, "charge_e": -0.05, "volume_Å³": 12.7, "moment_μB": 0.0}, "jump_Å": 2.41, "neighbours_left_behind": 6, "other_atoms_that_moved_over_1_Å": [], "band": [[0.0, 0.0], [0.5, 0.14], [0.9, 0.22], [1.3, 0.09], [1.8, -0.38], [2.1, -0.69], [2.4, -0.8]], "moved_with_spin": false, "rise_in_the_cell's_pressure_from_start_to_top_GPa": 0.12, "estimated_change_at_a_relaxed_volume_eV": {"barrier": 0.0}}}], "run_times": ["r²SCAN relaxations and elastic bands in our DFT code, for a hop into a vacancy, 7 runs (107 atoms): 17 to 79 s each on one H200.", "searches for lower electronic states, and single points in r²SCAN, PBEsol and RPBE, in our DFT code, 14 runs (107 to 108 atoms): 38 to 167 s each on one H200.", "a search for paths on the learned potential PET-MAD-S 1.6, 4 runs (107 atoms): 35 to 570 s each on 4 vCPUs (AMD EPYC).", "r²SCAN relaxations in our DFT code, of a guest on the host's site, 4 runs (108 atoms): 177 to 259 s each on 8 vCPUs (AMD EPYC).", "r²SCAN relaxations and elastic bands in our DFT code, for a hop into a vacancy (107 atoms): 40 s on one H100.", "r²SCAN relaxation of an element's crystal in our DFT code, 3 runs (1 to 2 atoms): 9 to 12 s each on 8 vCPUs (AMD EPYC).", "PBEsol relaxation of an element's crystal in our DFT code, 3 runs (1 to 2 atoms): 7 to 9 s each on 8 vCPUs (AMD EPYC).", "RPBE relaxation of an element's crystal in our DFT code, 3 runs (1 to 2 atoms): 8 s each on 8 vCPUs (AMD EPYC).", "searches for lower electronic states, and single points in r²SCAN, PBEsol and RPBE, in our DFT code (108 atoms): 50 s on one H100."]}